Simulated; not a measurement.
{"title": "Diffusion of Be through TiC, by Ti vacancies", "series": ["Be in conducting carbides, on a metal's site", "Guests in TiC, on the Ti site"], "method": "Plane-wave PAW DFT in our DFT code, in a neutral periodic cell of the ideal crystal, of fixed size, at 0 K, with no zero-point energy or spin–orbit coupling. The learned potentials PET-MAD-S 1.6 and PET-OMat-S 1.0 proposed starting structures, and give none of the values. r²SCAN relaxed them with quicker settings: a 2×2×2 k-mesh, a smearing of 0.2 eV, coarser grids, larger cores for a host's late metals, and plane waves that fade out around 390 eV. r²SCAN's energies are single points at those structures, on a 6×6×6 mesh (interpolated from a coarser one) with that cutoff at 390 eV and a search for lower electronic and magnetic states, and are extrapolated from a smearing of 0.1 eV to none. PBEsol, RPBE and optB86b-vdW gave single points on the coarse mesh, with spin only where r²SCAN has moments and with those structures stretched to each one's own lattice, and take r²SCAN's correction for the mesh.", "search": "As the barrier was high, each potential led a search of its own. In the one that is kept, the potential found 112 forms and tried 315 paths between them. Over both, r²SCAN made 120 relaxations, screened the saddles that could matter by single points, and made 133 climbing-image elastic bands, from bent starts. No saddle's vibrations were calculated. The search allows one vacancy, within 5.6 Å of the guest, and at most one host atom on a wrong site, so it leaves out clusters of vacancies. This is diffusion through the perfect lattice, while in a real film grain boundaries are often much faster.", "definitions": "The migration barrier is the highest saddle of the lowest path found on which the guest can travel without end, over the defect's lowest form. The pair has to travel as a whole, so the vacancy must also get round the guest, or leave it and come back. A binding energy is positive where the two attract. The activation energies are the highest saddle over the lone guest on its site, with and without the cost of making the vacancy, and hold at low temperature while few guests are paired. But where a vacancy costs less than the binding energy, most guests on these sites are paired in equilibrium, so the one with equilibrium vacancies counts from the pair, and equals the migration barrier. Clusters aren't allowed for. A guest that prefers another sort of site has to pay that difference too. A removed host atom goes to a reservoir at either of two limits. Each is where the host meets that pure element (hexagonal close-packed Ti; diamond) or, if that comes first, where the other element's vacancies cost nothing. Each method has its own limits, which are named as in r²SCAN. These are outer bounds, which ignore antisites, the host's other compounds and any that the guest would form. A relaxation volume is by how much the defect would swell a free crystal, and directions are on the conventional cell's three axes.", "known_errors": "Against measurements, the main method's activation energies with equilibrium vacancies, taken at a pure element's chemical potential or midway between the two and not at these records' narrower limits, were 51% off on average (2.25 eV, and at worst 101% too high, for Mo in MoSi₂) for 10 cases in TiC, ZrC, NbC, NiAl, MoSi₂, TiSi₂, CoSi₂ and TiN, and 9 were too high. That misses our mark for the values. The other functionals erred alike. The cell's size and the search's limits explain a part. The rest, which wasn't tested, is probably that real samples are off stoichiometry, and diffuse by clusters of defects or along boundaries. So diffusion in a real film may be many decades faster. The barrier wasn't checked apart from the other terms. In tests, a final mesh 1.6 times as dense moved 9 barriers by 0.01 eV on average (0.4% of their size, and 0.03 eV at most), and 21 vacancies' formation energies by 0.03 eV on average (1.4% of their size, and 0.13 eV at most). Cells of twice the size moved 14 barriers by 0.09 eV on average (3.0% of their size, and 0.39 eV at most), and 12 vacancies' formation energies by 0.07 eV on average (2.3% of their size, and 0.29 eV at most). VASP in our DFT code's place moved 7 barriers by 0.01 eV on average (0.3% of their size, and 0.02 eV at most), and 4 vacancies' formation energies by 0.01 eV on average (0.3% of their size, and 0.02 eV at most). The search can miss a lower path or form. Of 53 routes that a test searched again, twice as hard and with other potentials, 4 ended with a saddle or a resting form over 0.1 eV lower, and 2 with one that much higher, by up to 23% of the barrier. Binding energies are less sure in proportion. The denser mesh moved 7 of them by 0.03 eV on average (9% of their size, and 0.06 eV at most), and the larger cells moved 10 by 0.04 eV (10%, and 0.14 eV at most).", "doubts": ["Some of these results are doubtful; see the notes after them."], "host": {"name": "TiC", "structure": "rock salt", "space_group": "Fm-3m (225)", "r²SCAN lattice constants, Å": [4.328, 4.328, 4.328], "r²SCAN bulk modulus, GPa": 263, "supercell": "128 sites, at least 12.24 Å from their images", "formation energy, eV per atom": {"r²SCAN": -1.04, "PBEsol": -0.93, "RPBE": -0.88, "optB86b-vdW": -0.97}, "r²SCAN mean Bader charges, e": {"Ti": 1.79, "C": -1.79}, "r²SCAN chemical potentials, in eV from the pure elements'": {"Ti-rich (where C vacancies cost nothing)": {"Ti": -1.29, "C": -0.8}, "C-rich": {"Ti": -2.09, "C": 0.0}}}, "values": {"migration barrier, eV": {"r²SCAN": 4.85, "PBEsol": 4.8, "RPBE": 4.33, "optB86b-vdW": 4.7}, "vacancy's formation energy, eV": {"against pure Ti": {"r²SCAN": 6.41, "PBEsol": 5.8, "RPBE": 5.31, "optB86b-vdW": 6.28}, "Ti-rich (where C vacancies cost nothing)": {"r²SCAN": 5.12, "PBEsol": 4.61, "RPBE": 4.05, "optB86b-vdW": 5.2}, "C-rich": {"r²SCAN": 4.32, "PBEsol": 3.94, "RPBE": 3.55, "optB86b-vdW": 4.34}}, "activation energy with equilibrium vacancies, eV": {"Ti-rich (where C vacancies cost nothing)": {"r²SCAN": 8.63, "PBEsol": 8.25, "RPBE": 7.44, "optB86b-vdW": 8.52}, "C-rich": {"r²SCAN": 7.83, "PBEsol": 7.58, "RPBE": 6.94, "optB86b-vdW": 7.66}}, "the lone vacancy": "It rebuilds itself, which gains 3.09 eV in r²SCAN with the quicker settings. Empty or shared sites: Ti, C, C. An atom of C lies off the sites, 1.49 Å from an atom of C. An atom of C lies off the sites, 1.49 Å from an atom of C.", "binding energy of the lowest pair, eV": {"r²SCAN": 1.34, "PBEsol": 1.16, "RPBE": 0.94, "optB86b-vdW": 1.38}, "activation energy at a fixed concentration of vacancies, eV": {"r²SCAN": 3.5, "PBEsol": 3.64, "RPBE": 3.39, "optB86b-vdW": 3.32}, "directions": "That barrier is for travel in all three dimensions."}, "rates": {"about": "Each is log₁₀ of a rate in s⁻¹, as ν exp(−E/kT) with that functional's energy. ν is 4 THz, the frequency in a sine-shaped well of the limiting hop's r²SCAN height, length and mass. That leaves out the entropy and the number of equivalent hops, which can add two or more decades, and an error of 0.1 eV is 0.75 decades at 400 °C.", "one pair's passages over the highest saddle": {"100 °C": {"r²SCAN": -52.8, "PBEsol": -52.3, "RPBE": -45.8, "optB86b-vdW": -50.8}, "400 °C": {"r²SCAN": -23.7, "PBEsol": -23.3, "RPBE": -19.8, "optB86b-vdW": -22.6}, "800 °C": {"r²SCAN": -10.2, "PBEsol": -9.9, "RPBE": -7.7, "optB86b-vdW": -9.5}}}, "the lowest form, in r²SCAN": {"form": "The guest is on a site of Ti, 0.5 Å from its centre. Empty or shared sites: C (2.5 Å from the guest), C (2.6 Å from the guest), Ti (3.6 Å from the guest). An atom of C (3.9 Å from the guest) lies off the sites, 1.51 Å from an atom of C. An atom of C (4.1 Å from the guest) lies off the sites, 1.46 Å from an atom of C.", "guest's nearest atoms' distances, Å": {"C": [1.85, 1.86, 2.11, 2.16]}, "guest's Bader charge, e": 1.66, "guest's Bader volume, Å³": 2.4, "guest's moment, μB": 0.0, "relaxation volume, Å³": -2.8, "atoms around the guest (x y z from it, Å)": "C 0.02 0.34 1.82; C 0.02 -1.83 -0.36; C -2.03 0.39 -0.40; C 2.09 0.39 -0.40; Ti 0.02 -1.82 1.80; Ti -2.10 -1.80 -0.37; Ti -2.11 0.36 1.79; Ti 2.15 0.36 1.79; Ti 2.15 -1.80 -0.37; Ti 0.02 2.50 1.92; Ti 0.03 -1.95 -2.51; C -2.13 -1.81 1.80; C 2.18 -1.81 1.79; Ti -2.22 2.49 -0.37; Ti -2.18 0.35 -2.53; Ti 2.26 0.35 -2.50; Ti 2.26 2.51 -0.35"}, "the highest saddle, in r²SCAN": {"guest's nearest atoms' distances, Å": {"C": [1.89, 1.91, 1.91, 1.96, 1.97]}, "guest's Bader charge, e": 1.68, "guest's Bader volume, Å³": 1.7, "guest's moment, μB": 0.0, "relaxation volume, Å³": 3.2, "atoms around the guest (x y z from it, Å)": "C 0.28 0.28 -1.85; C 0.29 -1.85 0.38; C -1.85 0.30 0.38; C 1.75 0.75 0.46; C 0.74 1.76 0.47; Ti 0.30 -1.84 -1.80; Ti -1.84 0.30 -1.79; Ti -1.85 -1.84 0.38; Ti 2.43 0.32 -1.86; Ti 2.40 -1.89 0.42; Ti 0.32 2.44 -1.86; Ti -1.90 2.40 0.42; Ti 1.33 1.34 2.50; C -1.86 -1.85 -1.80; Ti 0.32 -1.95 2.52; Ti -1.96 0.33 2.52"}, "path": {"about": "Energies here are r²SCAN's with the quicker settings, over form A, which is the lowest with the final ones. These hops can be repeated without end, and each round advances the guest by 1.53 Å along [1 -1 0] on average.", "forms": {"A": {"energy, eV": 0.0, "form": "The guest is on a site of Ti, 0.5 Å from its centre. Empty or shared sites: C (2.5 Å from the guest), C (2.6 Å from the guest), Ti (3.6 Å from the guest). An atom of C (3.9 Å from the guest) lies off the sites, 1.51 Å from an atom of C. An atom of C (4.1 Å from the guest) lies off the sites, 1.46 Å from an atom of C."}, "B": {"energy, eV": 0.14, "form": "The guest is on a site of Ti, 0.54 Å from its centre. Empty or shared sites: C (2.6 Å from the guest), Ti (3.6 Å from the guest), C (5.3 Å from the guest). An atom of C (3.3 Å from the guest) lies off the sites, 1.45 Å from an atom of C. An atom of C (4.0 Å from the guest) lies off the sites, 1.5 Å from an atom of C."}, "C": {"energy, eV": 0.78, "form": "The guest is on a site of Ti, 0.68 Å from its centre. Empty or shared sites: C (2.2 Å from the guest), C (2.3 Å from the guest), Ti (2.8 Å from the guest), C (4.5 Å from the guest). An atom of C (1.7 Å from the guest) lies off the sites, 1.47 Å from an atom of C. An atom of C (2.6 Å from the guest) lies off the sites, 1.49 Å from an atom of C. An atom of C (3.2 Å from the guest) lies off the sites, 1.5 Å from an atom of C."}, "D": {"energy, eV": 1.42, "form": "The guest is on a site of Ti, 0.52 Å from its centre. Empty or shared sites: C (2.5 Å from the guest), Ti (3.5 Å from the guest). An atom of C (3.6 Å from the guest) lies off the sites, 1.45 Å from an atom of C."}, "E": {"energy, eV": 1.74, "form": "The guest is on a site of Ti, 0.54 Å from its centre. Empty or shared sites: C (2.6 Å from the guest), Ti (3.1 Å from the guest). An atom of C (4.0 Å from the guest) lies off the sites, 1.49 Å from an atom of C."}, "F": {"energy, eV": 0.51, "form": "The guest lies off the sites, 0.7 Å from the nearest. Empty or shared sites: Ti (0.7 Å from the guest), C (2.4 Å from the guest), C (2.7 Å from the guest), Ti (3.5 Å from the guest). An atom of C (1.8 Å from the guest) lies off the sites, 1.47 Å from an atom of C. An atom of C (4.4 Å from the guest) lies off the sites, 1.49 Å from an atom of C."}, "G": {"energy, eV": 3.18, "form": "The guest lies off the sites, 0.71 Å from the nearest. Empty or shared sites: Ti (0.7 Å from the guest), C (2.4 Å from the guest), C (2.7 Å from the guest), Ti (3.5 Å from the guest), C (4.4 Å from the guest). An atom of C (1.8 Å from the guest) lies off the sites, 1.48 Å from an atom of C. An atom of C (4.6 Å from the guest) lies off the sites, 1.34 Å from an atom of C. An atom of C (4.9 Å from the guest) lies off the sites, 1.49 Å from an atom of C."}}, "hops": [{"from": "A", "to": "B", "in which": "an atom of C moves 2.67 Å", "top, eV": 1.66}, {"from": "B", "to": "C", "in which": "an atom of C moves 2.43 Å and the guest moves 1.12 Å", "top, eV": 2.55}, {"from": "C", "to": "C", "in which": "the guest moves 2.45 Å, an atom of C moves 2.37 Å, an atom of C moves 1.28 Å and an atom of C moves 1.28 Å", "top, eV": null, "note": "Its top wasn't converged in DFT, but was judged to lie below the highest."}, {"from": "C", "to": "B", "in which": "an atom of C moves 2.43 Å and the guest moves 1.12 Å", "top, eV": 2.55}, {"from": "B", "to": "D", "in which": "an atom of C moves 2.01 Å", "top, eV": 2.49}, {"from": "D", "to": "E", "in which": "an atom of C moves 1.27 Å", "top, eV": 2.32}, {"from": "E", "to": "F", "in which": "an atom of C moves 1.84 Å", "top, eV": 3.06}, {"from": "F", "to": "G", "in which": "an atom of C moves 2.03 Å", "top, eV": 4.06}, {"from": "G", "to": "G", "top, eV": 4.77}, {"from": "G", "to": "F", "in which": "an atom of C moves 2.03 Å", "top, eV": 4.06}, {"from": "F", "to": "E", "in which": "an atom of C moves 1.84 Å", "top, eV": 3.06}, {"from": "E", "to": "D", "in which": "an atom of C moves 1.27 Å", "top, eV": 2.32}, {"from": "D", "to": "B", "in which": "an atom of C moves 2.01 Å", "top, eV": 2.49}, {"from": "B", "to": "A", "in which": "an atom of C moves 2.67 Å", "top, eV": 1.66}]}, "notes_on_the_results": {"doubts": ["Another hop of the path wasn't converged in r²SCAN, and its estimate is near enough to the highest that the barrier may be too low."]}, "run_times": ["r²SCAN relaxation of the perfect supercell, in our DFT code (128 atoms): 61 s on 16 vCPUs (AMD EPYC).", "r²SCAN single points at the full cutoff, on the fine mesh with a search for lower electronic states, and on the coarse mesh, in our DFT code, 2 runs (127 to 128 atoms): 325 to 355 s each on 32 vCPUs (AMD EPYC).", "single points in PBEsol, RPBE, optB86b-vdW, in our DFT code, 2 runs (127 to 128 atoms): 92 to 114 s each on 8 vCPUs (AMD EPYC).", "relaxations of a reference crystal or molecule in each functional, in our DFT code, 8 runs (2 to 8 atoms): 4 to 12 s each on 8 vCPUs (AMD EPYC).", "a search for forms and paths with the learned potential PET-OMat-S 1.0, which only proposes structures (127 atoms): 6,279 s on 8 vCPUs (AMD EPYC).", "a stretch of the search for the lowest path, which is many r²SCAN relaxations and elastic bands, in our DFT code, 2 runs (127 atoms): 897 to 2,023 s each on one H100.", "a search for forms and paths with the learned potential PET-MAD-S 1.6, which only proposes structures (127 atoms): 13,343 s on 8 vCPUs (AMD EPYC).", "r²SCAN single points at the full cutoff, on the fine mesh with a search for lower electronic states, and on the coarse mesh, in our DFT code, 6 runs (127 to 128 atoms): 31 to 46 s each on one H100.", "single points in PBEsol, RPBE, optB86b-vdW, in our DFT code, 2 runs (127 to 128 atoms): 14 to 39 s each on one H100.", "a search for single sites' forms with the learned potential PET-OMat-S 1.0, which only proposes structures, 2 runs (127 to 128 atoms): 150 to 456 s each on 4 vCPUs (AMD EPYC).", "r²SCAN relaxations of one site, in our DFT code, 2 runs (127 to 128 atoms): 261 to 619 s each on 8 vCPUs (AMD EPYC, AMD EPYC 9755)."]}